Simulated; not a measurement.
{"formula": "Li2HfCl6", "space_group": "P-31c", "property": "electric field gradients and quadrupole couplings", "method": {"name": "r²SCAN+rVV10", "program": "dft", "known_error": "In our tests on 74 crystals, 83 quadrupole couplings of various elements lay typically 10% from the measured ones, and within 25% four times in five, though small ones can be far off."}, "notes": ["The gradients are for atoms at rest. Vzz is the tensor's principal value of largest size. A coupling is the size of eQVzz/h, for the isotope's tabulated quadrupole moment Q (Stone, IAEA, INDC(NDS)-0833, 2021). A site's number counts its element's sites in the structure's order.", "Spin–orbit coupling is left out, which can move the gradients at and beside Hf. In our tests it moved some heavy elements' by next to nothing, and Bi's in Bi₂Se₃ by over half.", "The remaining notes are on the crystal's structure and ground state.", "The gap of a halide in r²SCAN+rVV10 is typically 25 to 35% too narrow, by our tests."], "caution": "The crystal's structure or ground state is in some doubt; see the notes after the results.", "structure": {"cell": {"a": 6.286, "c": 11.657}, "sites": [["Li", "2a", 0, 0, 0.25], ["Li", "2c", "1/3", "2/3", 0.25], ["Hf", "2d", "2/3", "1/3", 0.25], ["Cl", "12i", 0.0117, 0.3446, 0.6308]], "relaxed_in": "r²SCAN+rVV10", "starting_structure": "a guess, made by putting other elements into another crystal's structure, and relaxing or resizing it with learned potentials"}, "values": {"sites": {"Li1": {"Vzz_1e21_V_per_m2": -0.008, "asymmetry": 0.0, "isotope": "7Li", "quadrupole_coupling_size_MHz": 0.0082, "highest_NQR_line_MHz": 0.0041}, "Li2": {"Vzz_1e21_V_per_m2": -0.008, "asymmetry": 0.0, "isotope": "7Li", "quadrupole_coupling_size_MHz": 0.0082, "highest_NQR_line_MHz": 0.0041}, "Hf": {"Vzz_1e21_V_per_m2": 2.8, "asymmetry": 0.0, "isotope": "177Hf", "quadrupole_coupling_size_MHz": 228, "highest_NQR_line_MHz": 48.8}, "Cl": {"Vzz_1e21_V_per_m2": 4.82, "asymmetry": 0.11, "Vzz_axis": "towards a neighbouring Hf", "isotope": "35Cl", "quadrupole_coupling_size_MHz": 9.53, "highest_NQR_line_MHz": 4.77}}}, "ground_state": {"method": "r²SCAN+rVV10", "program": "dft", "energy_above_hull_meV_per_atom": 0, "magnetic_order": "none"}, "notes_on_the_results": {"notes": ["Among the atoms of Cl, Vzz lies along 3 different directions.", "By Löwdin's projections, Cl's p orbital along the axis of Vzz holds 1.76 electrons, and the two across it 1.86 each on average. These counts move charge from anions to cations, so they compare only between sites with like neighbours, and to about 0.03 electron. In our tests an imbalance of under 0.2 electron followed the gradient poorly.", "The remaining notes are on the crystal's structure and ground state.", "Learned potentials relaxed some other structures of this formula and put them higher, and DFT didn't calculate them, so one may still be lower."]}, "run_times": {"this_property": ["r²SCAN+rVV10 single point with electric field gradients (18 atoms, 144 k-points): 11 s on 16 vCPUs (Intel Xeon).", "r²SCAN+rVV10 single point (18 atoms, 144 k-points): 18 s on 16 vCPUs (Intel Xeon).", "Together these used 7.7 vCPU-minutes."]}}